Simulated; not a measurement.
{"material": "amorphous Zn₄₆Sn₂₃Ge₁₇W₁₄ oxide", "nominal_atomic_percent": {"Ge": 6.34, "O": 62.69, "Sn": 8.58, "W": 5.22, "Zn": 17.16}, "how_its_cells_were_made": "The learned potential PET-MAD-S 1.6 cooled 6 melts of about 99 atoms (starting temperature 3000 to 3600 K) at 67 to 78 K/ps, with its pressure corrected to DFT's, to 45% of their starting temperature, and then to 300 K in a few ps. VASP, in r²SCAN+rVV10 without spin, then relaxed each glass's atoms and volume at 0 K. Springs kept the hot anions from pairing. So fast a quench leaves more disorder than a real glass has, and the composition may really crystallise or unmix.", "cell": "Number 6 of 6. One cell's values scatter about the glass's.", "atoms_in_the_cell": {"Ge": 7, "O": 62, "Sn": 8, "W": 5, "Zn": 17}, "structure": {"method": "A learned potential's quench, last relaxed in r²SCAN+rVV10 by our DFT code.", "cubic_cell_side_angstrom": 10.89, "positions_angstrom": {"Ge": [[0.18, 9.16, 8.01], [2.57, 10.45, 4.25], [4.76, 7.01, 3.87], [0.49, 10.02, 0.54], [2.6, 4.93, 4.94], [7.05, 5.68, 2.42], [7.36, 2.84, 3.6]], "O": [[0.25, 3.01, 5.1], [10.0, 6.17, 1.62], [5.31, 5.98, 2.46], [10.02, 5.22, 7.42], [5.15, 3.64, 7.81], [8.65, 5.84, 9.63], [10.03, 10.53, 1.56], [3.89, 6.71, 8.55], [1.46, 10.52, 7.65], [7.73, 4.69, 6.74], [6.84, 9.55, 8.77], [1.44, 9.76, 3.17], [10.74, 9.92, 9.77], [5.55, 1.68, 0.04], [10.24, 0.25, 5.22], [8.64, 8.45, 0.18], [4.08, 0.2, 3.66], [9.59, 10.29, 7.7], [1.44, 2.56, 7.7], [0.79, 7.12, 3.55], [9.66, 7.84, 8.68], [9.66, 5.64, 4.51], [7.64, 2.33, 1.98], [2.2, 0.97, 5.3], [5.07, 8.67, 6.97], [7.13, 3.33, 9.53], [2.76, 6.62, 0.14], [7.31, 4.58, 3.75], [8.66, 2.46, 4.66], [3.16, 6.46, 4.3], [0.11, 8.47, 6.37], [7.34, 1.48, 7.36], [10.22, 3.62, 2.27], [7.5, 4.92, 0.94], [3.74, 3.76, 5.63], [0.62, 8.24, 0.78], [3.86, 8.16, 2.44], [6.66, 6.5, 8.26], [5.81, 7.36, 10.63], [7.9, 7.13, 2.81], [4.86, 4.44, 10.58], [7.49, 10.07, 5.67], [5.6, 6.14, 5.3], [8.31, 7.48, 6.45], [9.88, 3.14, 9.97], [1.49, 7.95, 8.66], [4.56, 0.57, 6.76], [5.7, 8.43, 4.13], [1.04, 1.49, 2.8], [3.89, 9.64, 9.13], [3.72, 2.03, 9.23], [2.78, 9.11, 5.44], [0.45, 5.73, 9.88], [6.77, 10.18, 1.88], [2.0, 10.83, 0.5], [2.23, 4.69, 8.69], [8.32, 0.67, 10.2], [9.53, 8.69, 3.71], [9.89, 2.48, 7.35], [1.47, 5.56, 6.05], [5.95, 2.66, 4.74], [2.1, 4.16, 3.37]], "Sn": [[0.55, 1.22, 6.51], [0.25, 3.99, 8.6], [8.67, 9.71, 9.48], [3.42, 9.91, 7.17], [8.53, 2.08, 8.79], [10.03, 7.04, 10.65], [5.84, 4.33, 6.03], [5.39, 8.15, 8.88]], "W": [[9.9, 6.89, 3.3], [2.31, 6.45, 9.33], [5.29, 2.97, 9.73], [8.44, 6.24, 7.76], [0.62, 3.07, 3.34]], "Zn": [[1.95, 8.06, 2.24], [8.31, 9.12, 2.01], [5.21, 9.76, 2.8], [4.36, 1.56, 5.1], [7.08, 0.82, 0.87], [9.4, 3.99, 5.77], [6.6, 8.27, 5.76], [10.59, 10.64, 3.38], [6.34, 10.71, 7.2], [4.45, 7.07, 0.97], [1.45, 7.46, 5.47], [6.69, 5.64, 10.22], [3.15, 0.37, 10.01], [3.22, 3.24, 7.62], [9.31, 9.26, 5.77], [8.35, 0.91, 5.75], [8.91, 3.57, 0.8]]}}, "density": {"method": "The volume that VASP's r²SCAN+rVV10 gave after the learned potential's quench.", "known_error": "It was 4% from the measured density (root mean square) in 45 oxide glasses and dense films.", "g_per_cm3": 5.76}, "thermal_conductivity": {"method": "Calculated by the harmonic theory of Allen and Feldman, in r²SCAN+rVV10 without spin, by our plane-wave PAW DFT code. That relaxed the cell's atoms again at its volume, to 0.003 eV/Å, and found its force constants by perturbation theory, at 500 eV and Γ. They were interpolated to 4×4×4 wavevectors, with the long-ranged forces of the Born charges. A mode's diffusivity sums its couplings to the others by the heat flux, and we gave that sum's delta function a Gaussian's standard deviation of 1 meV, which is four spacings of the lower half of the modes. The modes have Bose–Einstein statistics, and the structure is frozen at every temperature. Anharmonicity, the long free paths of sound waves, any electrons' heat and a film's interfaces are left out.", "known_error": "It usually reads low, and it failed its check on films. For about 55 bulk oxide glasses at room temperature, it gave a median 0.8 of the measured value, and 0.65 to 1.1 for eight in ten. About a quarter of those were measured as diffusivities, which we multiplied by our own heat capacities. For 19 oxide and nitride films the median was 0.8 too, but that range was 0.5 to 1.6, and it predicted the changes between one laboratory's films no better than assuming none. In–Zn and In–Ga–Zn oxides read 0.45 to 0.75, and no oxide of Hf or Zr could be checked. Other temperatures are nearly unchecked, and the cold values can be much lower still, as Si₃N₄'s was at 100 K.", "at_300_k_w_per_m_k": 0.642, "along_x_y_and_z_at_300_k_w_per_m_k": [0.719, 0.602, 0.605], "by_temperature_w_per_m_k": {"100 K": 0.38, "150 K": 0.488, "200 K": 0.559, "250 K": 0.608, "300 K": 0.642, "400 K": 0.685, "500 K": 0.71, "600 K": 0.724}}, "dielectric_response": {"method": "Perturbation theory in r²SCAN+rVV10 by our DFT code, on a shifted 2×2×2 mesh, with the ions' part from the harmonic modes at Γ. One soft mode can dominate that part in a cell.", "known_error": "These weren't themselves checked against measurements. In 356 oxide cells both constants were a median 2% above those of a method in VASP, whose static constant erred by about 25% against measured oxides. That one was 1.6 to 1.8 times too high for five of nine films with much La or Zr, and only 0.4 to 0.6 of the four highest measured constants, those of Nb₂O₅, SrTa₂O₆, LaLuO₃ and a bismuth borate.", "electronic_dielectric_constant": 3.83, "static_dielectric_constant": 12.1, "mean_born_charges_e": {"Ge": 3.49, "O": -1.95, "Sn": 4.05, "W": 5.06, "Zn": 2.27}}, "run_times": ["r²SCAN+rVV10 relaxation, perturbation theory with a field and Allen–Feldman sums in our DFT code (99 atoms): 641 s on 16 vCPUs (AMD EPYC)."]}